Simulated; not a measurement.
{"formula": "K5PaF9", "space_group": "Cmc2_1", "property": "Bader charges", "method": {"name": "r²SCAN, with Bader's analysis of the density", "program": "our DFT code", "known_error": "In our tests on over 100 crystals, our DFT code's and VASP's mean charges of an element differed by 0.01 e in the median, and by about 0.3 e at most, in perchlorates, where our DFT code's match a calculation with all the electrons."}, "notes": ["Sites are numbered by element in the order of the structure's list, and are given only where an element's atoms differ by 0.05 e or more.", "A Bader charge is not an oxidation state: in a salt it's usually smaller, and in an alloy it also counts how the atoms share the space.", "Our own script averages the atoms' charges, and gives any maximum of the density on a bond between two like atoms of a non-metal or metalloid to those atoms.", "The values leave out spin–orbit coupling.", "The remaining notes are on the crystal's structure and ground state.", "Few compounds of Pa have been made, so a missing competing phase is likelier than usual.", "A partly filled 5f shell has several states in r²SCAN, and a calculation can end in one that is up to 0.1 eV per atom above the lowest, with another gap and another ranking of the magnetic orders.", "r²SCAN puts the filled 5f levels of protactinium too high and the empty ones too low, so the real gap may be much wider than r²SCAN's, as it was by 1.5 to 2 eV in our tests of three dioxides.", "With spin–orbit coupling a gap in r²SCAN is usually too narrow, so it needn't be nearer the real one than the gap without.", "r²SCAN can choose the wrong magnetic order, or give one to a crystal that really has none."], "caution": "The crystal's structure or ground state is in some doubt; see the notes after the results.", "structure": {"cell": {"a": 7.843, "b": 12.7, "c": 10.479}, "sites": [["K", "4a", 0, 0.0761, 0], ["K", "8b", 0.241, 0.141, 0.344], ["K", "8b", 0.2514, 0.1019, 0.6915], ["Pa", "4a", 0, 0.3381, 0.544], ["F", "4a", 0, 0.0204, 0.2528], ["F", "4a", 0, 0.1509, 0.5172], ["F", "4a", 0, 0.2485, 0.7466], ["F", "4a", 0, 0.3021, 0.3323], ["F", "4a", 0, 0.4549, 0.708], ["F", "8b", 0.1805, 0.4719, 0.4748], ["F", "8b", 0.2264, 0.2183, 0.0661]], "relaxed_in": "r²SCAN", "starting_structure": "a guess, made by putting other elements into another crystal's structure, and relaxing or resizing it with learned potentials"}, "values": {"mean_charges_e": {"K": 0.89, "Pa": 2.91, "F": -0.82}, "charges_of_unlike_sites_e": {"F1": -0.87, "F2": -0.82, "F3": -0.83, "F4": -0.8, "F5": -0.8, "F6": -0.82, "F7": -0.8}, "mean_basin_volumes_Å3": {"K": 19.0, "Pa": 16.1, "F": 16.1}}, "ground_state": {"method": "r²SCAN", "program": "our DFT code", "energy_above_hull_meV_per_atom": 0, "magnetic_order": "ferromagnetic", "kind_of_order_is_decided_in_this_method": false}, "notes_on_the_results": {"notes": ["The remaining notes are on the crystal's structure and ground state.", "The ground state's moments on protactinium are the spins alone, without the orbital moments that spin–orbit coupling brings. The real moments on protactinium, and their order, may be quite different, or they may vanish.", "The magnetic order is undecided, since the lowest states are too close to rank with confidence."]}, "run_times": {"this_property": ["Our DFT code, r²SCAN single point with Bader charges (30 atoms, 96 k-points, spin-polarised): 2.6 min on 16 vCPUs (Intel Xeon)."]}}